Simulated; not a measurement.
{"formula": "Ta2NiAl3", "space_group": "R-3m", "property": "relaxed structure and formation energy", "method": {"name": "r²SCAN", "program": "dft", "known_error": "On alloys and other crystals with few anions or none in our tests, it missed measured formation enthalpies by 0.05 eV per atom and volumes by 1.5% on average. Its competing phases and elements may have used one too. Put on one zero, their energies agreed within 0.13 meV per atom in nine of ten, but about one magnetic run in fifty ended in another state."}, "notes": ["A learned potential took the relaxation's first steps, and DFT finished it. No distortion of lower symmetry was looked for, except any that an order of spins or orbitals brings, so the crystal may be unstable against one.", "The values with spin–orbit coupling rest on a further run, with no atom moved. All the others leave it out.", "The hull is built from a list of measured and predicted phases of these elements, in the same method. Most of those were relaxed by a learned potential and then loosely by DFT, which in a few left the potential's cell as it was.", "In our tests the cohesive energies of 22 transition metals missed by 0.4 eV per atom on average, and a compound carries its elements' errors in proportion.", "The states at the Fermi level are averaged over about 0.1 eV.", "The formation energy is relative to bcc Ta, ferromagnetic fcc Ni and fcc Al."], "values": {"formation_energy_eV_per_atom": -0.521, "energy_above_hull_meV_per_atom": 11, "cohesive_energy_eV_per_atom": 5.74, "band_gap_eV": 0.0, "states_at_fermi_level_per_eV_per_atom": 0.47, "unenhanced_sommerfeld_coefficient_mJ_per_K2_per_mol_of_atoms": 1.1, "density_g_per_cm3": 9.5, "volume_Å3_per_atom": 14.61, "magnetic_order": "none", "formation_energy_with_spin_orbit_eV_per_atom": -0.522, "band_gap_with_spin_orbit_eV": 0.0, "states_at_fermi_level_with_spin_orbit_per_eV_per_atom": 0.48, "dimensions_of_bonding": 3, "is_polar": false, "nearest_neighbours_Å": {"Ni–Al": 2.45, "Ta–Ta": 2.88}, "neighbours": {"Ta": "4 Ta (1 at 2.88 and 3 at 3.11 Å), 9 Al (3 at 2.88 and 6 at 2.92 Å) and 3 Ni at 2.98 Å", "Ni": "6 Al at 2.45 Å and 6 Ta at 2.98 Å [icosahedron]", "Al": "2 Ni at 2.45 Å, 4 Al at 2.54 Å and 6 Ta (2 at 2.88 and 4 at 2.92 Å) [icosahedron]"}, "lowest_mixture_of_other_formulas": [{"formula": "Ta2Al", "space_group": "P4_2/mnm", "share_of_atoms": 0.45, "formation_energy_eV_per_atom": -0.302, "structure_is_from": "the Materials Project"}, {"formula": "Ni2Al3", "space_group": "P-3m1", "share_of_atoms": 0.417, "formation_energy_eV_per_atom": -0.64, "structure_is_from": "the Materials Project"}, {"formula": "TaAl3", "space_group": "I4/mmm", "share_of_atoms": 0.133, "formation_energy_eV_per_atom": -0.369, "structure_is_from": "the Materials Project"}], "energy_above_that_mixture_meV_per_atom": -69}, "structure": {"cell": {"a": 5.078, "c": 11.777}, "sites": [["Ta", "6c", 0, 0, 0.3776], ["Ni", "3a", 0, 0, 0], ["Al", "9d", 0.5, 0, 0.5]], "relaxed_in": "r²SCAN", "before_relaxation": {"source": "a calculated one, made by putting other elements into a structure from the Materials Project or the Crystallography Open Database and relaxing it with the learned potential PET-OMat", "space_group": "R-3m", "cell": {"a": 5.113, "c": 11.759}, "sites": [["Ta", "6c", 0, 0, 0.3778], ["Ni", "3a", 0, 0, 0], ["Al", "9d", 0.5, 0, 0.5]]}}, "notes_on_the_results": {"notes": ["The crystal lies 11 meV per atom above another structure of this formula, one from Alexandria in space group P6_3/mmc. That structure has a formation energy of −0.532 eV per atom and 14.6 Å³ per atom, and is listed with 12 atoms in its primitive cell. On its own mesh of k-points, that structure's gap is zero in r²SCAN.", "No lower state came from starting with parallel or opposed spins."]}, "run_times": {"relaxation_and_ground_state": ["The learned potential PET-OMat, first guess at the structure, which DFT may not use (6 atoms): 7 s on 4 vCPUs (AMD EPYC).", "r²SCAN single point, 10 runs: from 3 s (6 atoms, 7×7×7 k-mesh, light settings) to 13 s (12 atoms, 242 k-points, spin-polarised, light settings) on 4 vCPUs, summing to 64 s.", "r²SCAN single point, 2 runs (12 atoms, spin-polarised, light settings): 6 s (256 k-points) and 13 s (216 k-points) on 16 vCPUs.", "r²SCAN relaxation, 2 runs (6 atoms): 6 s (448 k-points, 5 steps) and 9 s (10×10×10 k-mesh, 4 steps) on 4 vCPUs (AMD EPYC 9R45).", "r²SCAN single point with band energies (6 atoms, 8×8×8 k-mesh, bands at 278 k-points): 9 s on 4 vCPUs (AMD EPYC).", "r²SCAN single point with density of states (6 atoms, 6×6×6 k-mesh, 12×12×12 k-mesh for the density of states): 8 s on 4 vCPUs (Intel Xeon Platinum 8488C).", "r²SCAN+SOC single point with density of states (6 atoms, 6×6×6 k-mesh, 12×12×12 k-mesh for the density of states): 6 s on 16 vCPUs (AMD EPYC).", "Together these used 14 vCPU-minutes."]}}